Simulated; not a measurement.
{"formula": "BiSbF8", "space_group": "P2_1/m", "property": "Mössbauer parameters", "of": {"nucleus": "121Sb"}, "method": {"name": "r²SCAN+rVV10", "program": "dft", "known_error": "In our tests its isomer shifts missed 16 measured ones by 0.5 mm/s on average, and its quadrupole couplings missed 83 measured ones of various elements, three of them Sb's, by 10% in the median."}, "notes": ["The parameters are for atoms at rest. Velocities are for the γ ray of 37.13 keV. The coupling is eQVzz, for the ground level's tabulated quadrupole moment Q of −543 mb (Stone, IAEA, INDC(NDS)-0833, 2021).", "The isomer shift is against InSb, from the density at the nucleus by a straight line that is fitted to the measured shifts of 16 sites. In our tests that line put InSb itself at +0.47 mm/s, and not at zero. How well it ranks similar crystals hasn't been tested.", "Spin–orbit coupling is left out, which can move the gradients at and beside Bi and Sb. In our tests it moved some heavy elements' by next to nothing, and Bi's in Bi₂Se₃ by over half.", "The remaining notes are on the crystal's structure and ground state.", "Without spin–orbit coupling, the gap in r²SCAN+rVV10 of a compound of Pb, Bi or Po can be far wider than the real one, as it is in PbTe and Bi₂Te₃.", "With spin–orbit coupling a gap in r²SCAN+rVV10 is usually too narrow, so it needn't be nearer the real one than the gap without."], "structure": {"cell": {"a": 6.265, "b": 6.631, "c": 7.128, "beta": 105.08}, "sites": [["Bi", "2e", 0.0764, 0.25, 0.4198], ["Sb", "2e", 0.6901, 0.25, 0.8118], ["F", "2e", 0.446, 0.25, 0.9137], ["F", "2e", 0.506, 0.25, 0.5545], ["F", "2e", 0.8831, 0.25, 0.068], ["F", "2e", 0.9546, 0.25, 0.7208], ["F", "4f", 0.1954, 0.5309, 0.6088], ["F", "4f", 0.2868, 0.0341, 0.1986]], "relaxed_in": "r²SCAN+rVV10", "starting_structure": "a guess, made by putting other elements into another crystal's structure, and relaxing or resizing it with learned potentials"}, "values": {"sites": {"Sb": {"isomer_shift_mm_per_s": 9.94, "quadrupole_coupling_mm_per_s": -1.55, "Vzz_1e21_V_per_m2": 3.53, "asymmetry": 0.32, "Vzz_axis": "towards a neighbouring F"}}}, "ground_state": {"method": "r²SCAN+rVV10", "program": "dft", "energy_above_hull_meV_per_atom": 0, "magnetic_order": "none"}, "notes_on_the_results": {"notes": ["By Löwdin's projections, Sb's valence shell holds 0.88 s and 1.46 p electrons, of which the p orbital along the axis of Vzz holds 0.49 electrons, and the two across it 0.49 each on average. These counts move charge from anions to cations, so they compare only between sites with like neighbours, and to about 0.03 electron. In our tests an imbalance of under 0.2 electron followed the gradient poorly. In a few test crystals an s electron was worth about −19 mm/s of shift, and a p electron +1.", "The remaining notes are on the crystal's structure and ground state.", "The crystal's relaxation began in space group P-1 with 20 atoms in the primitive cell, and ended within 0.03 Å of the higher symmetry of space group P2_1/m.", "An estimate puts this formula's other structure higher. It rests on a stored DFT result in the DFT code's r²SCAN+D4, shifted by a fit to the scale of the DFT code's r²SCAN+rVV10. Only the shift depends on a structure that a learned potential relaxed."]}, "run_times": {"this_property": ["r²SCAN+rVV10 single point with electric field gradients (20 atoms, 144 k-points): 16 s on 16 vCPUs (AMD EPYC).", "r²SCAN+rVV10 single point (20 atoms, 144 k-points): 22 s on 16 vCPUs (AMD EPYC).", "Together these used 10 vCPU-minutes."]}}